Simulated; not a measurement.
{"formula": "C8H5CuN7O2", "space_group": "P-1", "property": "electric field gradients and quadrupole couplings", "method": {"name": "r²SCAN+rVV10", "program": "dft", "known_error": "In our tests on 74 crystals, none a known magnet or with a U, 83 quadrupole couplings lay typically 10% from the measured ones, but small ones can be far off, and in four salts with nearly degenerate d orbitals Fe's Mössbauer splittings were mostly 1.6 to 3 times too large."}, "notes": ["The gradients are for atoms at rest. Vzz is the tensor's principal value of largest size. A coupling is the size of eQVzz/h, for the isotope's tabulated quadrupole moment Q (Stone, IAEA, INDC(NDS)-0833, 2021). A site's number counts its element's sites in the structure's order.", "The gradients are those of the magnetic state, whose order, uneven filling of the orbitals or slight distortion can give a site a gradient or an asymmetry that the structure's symmetry forbids. Where it makes a site's atoms differ, the largest is given. An NQR line leaves out the hyperfine field of that order, which would split it.", "Our tests had no ²H, and no ¹⁴N in a molecule. Where water or a CH₃, NH₃ or NH₄ group turns, a measured coupling is an average, and can be far smaller.", "The remaining notes are on the crystal's structure and ground state.", "r²SCAN makes azides too stable beside N₂. So an azide can seem stable though the real one would release energy by giving off N₂.", "Without a U, the gap in r²SCAN+rVV10 of a compound with moments on an open d shell can be several times too narrow.", "r²SCAN+rVV10 can choose the wrong magnetic order, or give one to a crystal that really has none."], "caution": "Some of these results are doubtful; see the notes after them.", "structure": {"cell": {"a": 6.755, "b": 7.677, "c": 11.255, "alpha": 97.15, "beta": 106.22, "gamma": 113.14}, "sites": [["Cu", "1a", 0, 0, 0], ["Cu", "1d", 0.5, 0, 0], ["C", "2i", 0.0005, 0.1591, 0.3705], ["C", "2i", 0.0098, 0.3203, 0.5716], ["C", "2i", 0.1101, 0.7838, 0.5561], ["C", "2i", 0.1209, 0.9321, 0.7707], ["C", "2i", 0.2311, 0.1999, 0.428], ["C", "2i", 0.2421, 0.3661, 0.6257], ["C", "2i", 0.3001, 0.5416, 0.8456], ["C", "2i", 0.3536, 0.3039, 0.5556], ["O", "2i", 0.0209, 0.9988, 0.829], ["O", "2i", 0.3127, 0.9302, 0.8197], ["N", "2i", 0.2164, 0.88, 0.0418], ["N", "2i", 0.2377, 0.8215, 0.1369], ["N", "2i", 0.2568, 0.7641, 0.2265], ["N", "2i", 0.3337, 0.3125, 0.0888], ["N", "2i", 0.3706, 0.4855, 0.7535], ["N", "2i", 0.3963, 0.4191, 0.2025], ["N", "2i", 0.4825, 0.6682, 0.9446], ["H", "2i", 0.0752, 0.6316, 0.3728], ["H", "2i", 0.1224, 0.4901, 0.8377], ["H", "2i", 0.29, 0.8183, 0.6011], ["H", "2i", 0.3132, 0.1512, 0.3704], ["H", "2i", 0.4672, 0.6617, 0.3986]], "relaxed_in": "r²SCAN+rVV10", "starting_structure": "a measured one from the Crystallography Open Database"}, "values": {"sites": {"Cu1": {"Vzz_1e21_V_per_m2": -16.2, "asymmetry": 0.04, "Vzz_axis": "at 86° to its shortest bond (to O)", "isotope": "63Cu", "quadrupole_coupling_size_MHz": 86.0, "highest_NQR_line_MHz": 43.0}, "Cu2": {"Vzz_1e21_V_per_m2": -11.5, "asymmetry": 0.2, "Vzz_axis": "at 84° to its shortest bond (to O)", "isotope": "63Cu", "quadrupole_coupling_size_MHz": 60.9, "highest_NQR_line_MHz": 30.7}, "C1": {"Vzz_1e21_V_per_m2": 2.37, "asymmetry": 0.53}, "C2": {"Vzz_1e21_V_per_m2": 2.52, "asymmetry": 0.31}, "C3": {"Vzz_1e21_V_per_m2": 3.22, "asymmetry": 0.01}, "C4": {"Vzz_1e21_V_per_m2": 3.53, "asymmetry": 0.47}, "C5": {"Vzz_1e21_V_per_m2": 3.39, "asymmetry": 0.05}, "C6": {"Vzz_1e21_V_per_m2": -3.32, "asymmetry": 0.48}, "C7": {"Vzz_1e21_V_per_m2": -2.66, "asymmetry": 0.21}, "C8": {"Vzz_1e21_V_per_m2": 2.72, "asymmetry": 0.36}, "O1": {"Vzz_1e21_V_per_m2": -12.5, "asymmetry": 0.75, "isotope": "17O", "quadrupole_coupling_size_MHz": 7.72, "highest_NQR_line_MHz": 2.13}, "O2": {"Vzz_1e21_V_per_m2": 10.4, "asymmetry": 0.96, "isotope": "17O", "quadrupole_coupling_size_MHz": 6.46, "highest_NQR_line_MHz": 1.72}, "N1": {"Vzz_1e21_V_per_m2": 6.99, "asymmetry": 0.46, "isotope": "14N", "quadrupole_coupling_size_MHz": 3.45, "highest_NQR_line_MHz": 2.99}, "N2": {"Vzz_1e21_V_per_m2": -0.81, "asymmetry": 0.34, "isotope": "14N", "quadrupole_coupling_size_MHz": 0.401, "highest_NQR_line_MHz": 0.334}, "N3": {"Vzz_1e21_V_per_m2": -2.59, "asymmetry": 0.88, "isotope": "14N", "quadrupole_coupling_size_MHz": 1.28, "highest_NQR_line_MHz": 1.24}, "N4": {"Vzz_1e21_V_per_m2": -8.94, "asymmetry": 0.45, "isotope": "14N", "quadrupole_coupling_size_MHz": 4.42, "highest_NQR_line_MHz": 3.81}, "N5": {"Vzz_1e21_V_per_m2": -4.99, "asymmetry": 0.63, "isotope": "14N", "quadrupole_coupling_size_MHz": 2.47, "highest_NQR_line_MHz": 2.24}, "N6": {"Vzz_1e21_V_per_m2": -9.15, "asymmetry": 0.71, "isotope": "14N", "quadrupole_coupling_size_MHz": 4.52, "highest_NQR_line_MHz": 4.19}, "N7": {"Vzz_1e21_V_per_m2": -8.73, "asymmetry": 0.43, "isotope": "14N", "quadrupole_coupling_size_MHz": 4.31, "highest_NQR_line_MHz": 3.7}, "H1": {"Vzz_1e21_V_per_m2": 2.87, "asymmetry": 0.1, "isotope": "2H", "quadrupole_coupling_size_MHz": 0.199, "highest_NQR_line_MHz": 0.154}, "H2": {"Vzz_1e21_V_per_m2": 2.8, "asymmetry": 0.08, "isotope": "2H", "quadrupole_coupling_size_MHz": 0.194, "highest_NQR_line_MHz": 0.149}, "H3": {"Vzz_1e21_V_per_m2": 2.89, "asymmetry": 0.04, "isotope": "2H", "quadrupole_coupling_size_MHz": 0.2, "highest_NQR_line_MHz": 0.152}, "H4": {"Vzz_1e21_V_per_m2": 2.88, "asymmetry": 0.05, "isotope": "2H", "quadrupole_coupling_size_MHz": 0.199, "highest_NQR_line_MHz": 0.152}, "H5": {"Vzz_1e21_V_per_m2": 2.89, "asymmetry": 0.07, "isotope": "2H", "quadrupole_coupling_size_MHz": 0.2, "highest_NQR_line_MHz": 0.153}}}, "ground_state": {"method": "r²SCAN+rVV10", "program": "dft", "energy_above_hull_meV_per_atom": 350, "magnetic_order": "ferromagnetic", "kind_of_order_is_decided_in_this_method": false}, "notes_on_the_results": {"notes": ["By Löwdin's projections, Cu1's d orbitals hold 9.30 electrons, and dxy + dx²−y² − (dxz + dyz)/2 − dz² is −0.57, with z along the axis of Vzz; Cu2's d orbitals hold 9.31 electrons, and dxy + dx²−y² − (dxz + dyz)/2 − dz² is −0.55, with z along the axis of Vzz. These counts move charge from anions to cations, so they compare only between sites with like neighbours, and to about 0.03 electron. A positive imbalance makes Vzz more positive, but uneven p orbitals, which aren't counted, often outweigh it.", "Where the asymmetry is near 1, Vzz's sign and axis say little.", "The remaining notes are on the crystal's structure and ground state.", "Its volume ends 6% smaller than in the measured structure from which it began. The calculation leaves out thermal and zero-point expansion.", "The magnetic order is undecided, since the lowest states are too close to rank with confidence."]}, "run_times": {"this_property": ["r²SCAN+rVV10 single point with electric field gradients (46 atoms, 100 k-points, spin-polarised): 1.8 min on 16 vCPUs (AMD EPYC).", "r²SCAN+rVV10 single point (46 atoms, 100 k-points, spin-polarised): 3.2 min on 16 vCPUs (AMD EPYC).", "Together these used 80 vCPU-minutes."]}}